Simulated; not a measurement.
{"subject": "Diffusion of one Ru adatom on Rh(100)", "series": ["Adatoms on Rh(100), in which the adatom changes", "Ru adatoms on metals' fcc (100) faces, in which the substrate's metal changes"], "substrate": "The cell has Rh₈₀ and one adatom, in 10.71 × 10.71 Å at 90°, and is 23.1 Å high. It was cut from the fcc crystal (a = 3.788 Å in r²SCAN+rVV10), with close-packed rows along x, and its lowest 32 atoms are held. The clean slab was relaxed in each semilocal method, also from one random shake, which found nothing lower by over 0.02 eV. No other reconstruction was tried, whatever the real face does.", "method": {"r²SCAN+rVV10": "Plane-wave PAW in the DFT code, with a cutoff of 450 eV (the middle of a smooth one), 3 × 3 k-points centred on Γ, Gaussian smearing of 0.15 eV extrapolated to zero, and a dipole correction. Spin is collinear, with a free moment. Each site and saddle is converged to 0.03 eV/Å on DFT's own forces, and each saddle's DFT curvature along its path is negative or nearly zero, unless a doubt says otherwise. Forces had an SCF tolerance of 1e-6 eV an atom, which is looser than the default. Each energy had the default, and the program's search for lower electronic states.", "PBEsol": "Converged in the same way at its own lattice constant (-0.2%), with a cutoff of 420 eV. Its points began at r²SCAN+rVV10's, and it had no search of its own for other sites or paths.", "RPBE": "Converged in the same way at its own lattice constant (+1.7%), with a cutoff of 420 eV. Its points began at r²SCAN+rVV10's, and it had no search of its own for other sites or paths.", "search": "The learned potential PET-MAD-S v1.6.0 and then PET-OMat-S v1.0.0, corrected to this case's 22 r²SCAN+rVV10 points, proposed the structures. From 5 unlike places it found 1 site and traced 1 path between sites, and 2 exchanges with one surface atom, of which DFT followed the lowest if it came within about 0.6 eV of the hops. Every energy here is DFT's, but which sites a saddle joins, and the stability of each point in other directions, rest on that corrected potential.", "left_out": "The energies have no zero-point or thermal part, and no spin–orbit coupling. The cell is neutral, and the surface has no defects but those named."}, "known_errors": ["Against 87 measured barriers on flat faces, mostly of metals, r²SCAN+rVV10's median error is 26% (0.08 eV), more often too high than too low, which misses our mark of 20%. Between cases that share an adatom or a substrate and differ by over 0.1 eV, it has the right order in 169 of 186 pairs, with a mean error of 47% of the mean difference. The measurements have errors too, and those of different laboratories sometimes differ severalfold. On the 67 that all three have, the median errors are 25% in r²SCAN+rVV10, 26% in PBEsol and 19% in RPBE.", "Against 26 measured adsorption energies of metal atoms, nearly all on metals, r²SCAN+rVV10's median error is 26% (0.53 eV; always guessing the measured median gives 15%), and it binds too strongly in 21. That misses our mark of 10%.", "A harder search from other starts, begun on another potential, was made for 24 random cases of this sort. It changed none of 31 barriers by over 0.03 eV, and 2 more had a value in only one of the searches. Rearranged structures are only met by chance, and it met one over 0.1 eV below the usual search's lowest in 1 of those cases. In one its lowest site was 1.6 eV (20%) higher.", "In 15 random cases on flat metals, two more layers with a finer k-mesh and more vacuum changed barriers by a mean of 0.01 eV (2% of their mean size) and at most 0.03 eV, and adsorption energies by a mean of 0.04 eV (1% or less of their mean size) and at most 0.14 eV. In 1 case the larger cell gave no barrier. In one more the two cells' lowest sites were unlike structures, 2.8 eV apart.", "In 11 random cases on flat metals, a wider cell changed barriers by a mean of 0.01 eV (3% of their mean size) and at most 0.07 eV, and adsorption energies by a mean of 0.04 eV (1% of their mean size) and at most 0.11 eV. In one more the two cells' lowest sites were unlike structures, 1.1 eV apart."], "meanings": "An adsorption energy is from the clean slab and the free atom, and is negative where the atom binds. A barrier for hopping is the highest saddle on the lowest route that was found from the adatom's lowest site to a copy of it, less that site's energy. A structure counts as rearranged, and not as a site, if an atom of the slab has left its place, or if the adatom lies over 2 Å below where it would touch the slab from above (by covalent radii). In an exchange the adatom takes a surface atom's place, and that atom becomes the adatom. Its barrier also counts from the lowest site.", "doubts": ["Some of these results are doubtful; see the notes after them."], "energies_eV": {"barrier for hopping, in the easiest direction": {"r²SCAN+rVV10": 1.009, "PBEsol": 1.097, "RPBE": 0.932}, "barrier for exchange with a surface atom": {"r²SCAN+rVV10": 1.083, "PBEsol": 1.091, "RPBE": 0.92}, "adsorption energy": {"r²SCAN+rVV10": -5.469, "PBEsol": -6.207, "RPBE": -4.716}}, "agreement_between_methods": ["The barrier for hopping spans 0.165 eV among these 3 methods, or 16% of their mean size.", "The adsorption energy spans 1.491 eV among these 3 methods, or 27% of their mean size.", "Of the easiest hop and exchange, the easiest hop is lower in r²SCAN+rVV10, while the two lie within 0.02 eV in PBEsol and RPBE.", "They agree on the sign of each energy that more than one of them gives."], "rates_per_second": {"about": "At 25, 100, 250 and 400 °C, for crossing one copy of that saddle from the site that its barrier counts from, by transition-state theory with no tunnelling or recrossing. Every method takes r²SCAN+rVV10's prefactors, which treat the adatom alone, on a held slab, as a quantum harmonic oscillator. The prefactors haven't been checked against measurements, and an error of 0.1 eV in a barrier changes a rate 49-fold at 25 °C and 5.6-fold at 400 °C.", "hopping, in the easiest direction": {"prefactor": "2.6e12, 2.6e12, 2.6e12, 2.6e12 (from vibrations of 3.6, 3.6 and 5.1 THz at the site, and 4.4 and 5.6 THz across the saddle)", "r²SCAN+rVV10": "2.3e-5, 6.2e-2, 5.0e2, 7.4e4", "PBEsol": "7.6e-7, 4.0e-3, 7.1e1, 1.6e4", "RPBE": "4.7e-4, 6.8e-1, 2.8e3, 2.8e5", "fastest_over_slowest": "6.2e2, 1.7e2, 39, 17"}, "exchange with a surface atom": {"prefactor": "2.6e12, 2.6e12, 2.6e12, 2.6e12 (assumed to be that for hopping in the easiest direction, so these rates may be tenfold off or more)", "r²SCAN+rVV10": "1.3e-6, 6.2e-3, 9.8e1, 2.1e4", "PBEsol": "9.6e-7, 4.9e-3, 8.2e1, 1.8e4", "RPBE": "7.4e-4, 9.9e-1, 3.6e3, 3.4e5", "fastest_over_slowest": "7.8e2, 2.0e2, 44, 19"}}, "routes_in_r²SCAN+rVV10": {"barrier for hopping, in the easiest direction": "Routes of this height span the whole plane. On the corrected potential one of them has 1 move, of 2.7 Å, and advances by (0.0, 2.7) Å.", "barrier for exchange with a surface atom": "On the corrected potential the Rh atom that is pushed out ends 3.6 Å from where the adatom was."}, "sites_and_saddles_in_r²SCAN+rVV10": {"lowest site": {"place": "a fourfold hollow", "nearest_neighbours_A": "2 Rh at 2.48, 2 Rh at 2.49", "height_over_the_clean_slab's_outermost_atom_A": 1.62, "most_displaced_atom_of_the_slab": "Rh, by 0.07 Å", "adatom's_Bader_charge_e": 0.22, "adatom's_Hirshfeld_moment_muB": 2.12, "cell's_moment_muB": 3.36, "change_in_the_work_function_eV": -0.35, "atoms_around_the_adatom_A": "Ru 0.00 0.00 0.00; Rh -1.36 1.37 -1.56; Rh -1.36 -1.37 -1.56; Rh 1.37 1.36 -1.56; Rh 1.37 -1.37 -1.56; Rh 0.01 0.00 -3.42"}, "saddle of the hop": {"energy_over_the_lowest_site_eV": 1.009, "place": "a bridge", "nearest_neighbours_A": "1 Rh at 2.32, 1 Rh at 2.33", "height_over_the_clean_slab's_outermost_atom_A": 1.81, "most_displaced_atom_of_the_slab": "Rh, by 0.15 Å", "adatom's_Bader_charge_e": 0.25, "adatom's_Hirshfeld_moment_muB": 2.49, "cell's_moment_muB": 3.72, "change_in_the_work_function_eV": -0.43, "adatom's_rough_share_of_the_motion_along_the_path": 0.96, "atoms_around_the_adatom_A": "Ru 0.00 0.00 0.00; Rh -1.49 0.00 -1.78; Rh 1.49 0.00 -1.78; Rh -1.35 -2.67 -1.78; Rh 1.35 -2.67 -1.78; Rh -1.35 2.67 -1.78; Rh 1.35 2.67 -1.78; Rh 0.00 -1.34 -3.59; Rh 0.00 1.34 -3.59"}, "saddle of the exchange": {"energy_over_the_lowest_site_eV": 1.083, "nearest_neighbours_A": "1 Rh at 2.33, 2 Rh at 2.38", "height_over_the_clean_slab's_outermost_atom_A": 1.32, "most_displaced_atom_of_the_slab": "Rh, by 1.53 Å, with its neighbours 1 Ru at 2.33, 2 Rh at 2.42 Å", "adatom's_Bader_charge_e": 0.23, "adatom's_Hirshfeld_moment_muB": 1.77, "cell's_moment_muB": 3.65, "change_in_the_work_function_eV": -0.16, "adatom's_rough_share_of_the_motion_along_the_path": 0.16, "atoms_around_the_adatom_A": "Ru 0.00 0.00 0.00; Rh -1.64 -1.64 -0.19; Rh -0.93 1.75 -1.30; Rh 1.75 -0.93 -1.30; Rh 1.77 1.77 -1.30; Rh 0.41 0.41 -3.13; Rh 0.42 -2.25 -3.11; Rh -2.25 0.42 -3.11; Rh -0.88 -3.65 -1.31; Rh -3.65 -0.88 -1.31"}, "end of the exchange": {"nearest_neighbours_A": "1 Rh at 2.44, 1 Rh at 2.62, 3 Rh at 2.63, 2 Rh at 2.64, 2 Rh at 2.72", "height_over_the_clean_slab's_outermost_atom_A": 0.02, "most_displaced_atom_of_the_slab": "Rh, by 2.44 Å, with its neighbours 1 Ru at 2.44, 2 Rh at 2.54, 1 Rh at 2.57 Å", "place": "in the place of the atom that it pushed out", "adatom's_Bader_charge_e": 0.24, "adatom's_Hirshfeld_moment_muB": 0.95, "cell's_moment_muB": 1.96, "change_in_the_work_function_eV": -0.3, "atoms_around_the_adatom_A": "Ru 0.00 0.00 0.00; Rh -1.27 -1.27 1.65; Rh -1.34 -1.34 -1.81; Rh 1.33 -1.34 -1.83; Rh -1.34 1.33 -1.83; Rh 1.33 1.33 -1.84; Rh 0.00 2.64 -0.02; Rh 2.64 0.00 -0.02; Rh -2.72 0.02 0.02; Rh 0.02 -2.72 0.02; Rh -0.01 -0.01 -3.74; Rh 2.67 2.67 -0.02; Rh -2.68 -2.68 0.03; Rh -2.70 2.68 -0.02; Rh 2.68 -2.70 -0.02"}}, "clean_surface": {"work_function_eV": {"r²SCAN+rVV10": 5.21, "PBEsol": 5.24, "RPBE": 4.9}, "top_layer's_d_band_centre_from_the_Fermi_level_eV": {"r²SCAN+rVV10": {"Rh": -1.83}}}, "free_atom": {"moment_muB": {"r²SCAN+rVV10": 4.0, "PBEsol": 4.0, "RPBE": 4.0}}, "notes_on_the_results": {"doubts": ["For the clean slab, the program warned in r²SCAN+rVV10 that it couldn't rule out a lower magnetic state.", "For the lowest site, the program warned in r²SCAN+rVV10 that it couldn't confirm the electronic state as the lowest.", "The methods give the adatom unlike spins at its lowest site, with 2.1 μB in r²SCAN+rVV10, 1.1 μB in PBEsol and 1.5 μB in RPBE."]}, "run_times": ["r²SCAN+rVV10 relaxation of a bulk metal in the DFT code (1 atoms): 9 s on 8 vCPUs (AMD EPYC).", "r²SCAN+rVV10 relaxation of a clean slab (80 atoms): 1,579 s on 16 vCPUs (AMD EPYC).", "search for sites and paths on the learned potential PET-MAD-S v1.6.0 (81 atoms): 274 s on 8 vCPUs (AMD EPYC).", "r²SCAN+rVV10 single points that steer the search in the DFT code, 4 runs (81 atoms): 341 to 861 s each on 16 vCPUs (AMD EPYC, Intel Xeon).", "search for sites and paths on the learned potential PET-OMat-S v1.0.0, corrected to the DFT points so far, 3 runs (81 atoms): 175 to 184 s each on 8 vCPUs (AMD EPYC).", "r²SCAN+rVV10 points that settle a minimum, and its search for lower states, in the DFT code, 2 runs (81 atoms): 3,731 to 3,971 s each on 16 vCPUs (AMD EPYC).", "r²SCAN+rVV10 points that settle a saddle, and its search for lower states, in the DFT code, 2 runs (81 atoms): 3,378 to 5,783 s each on 16 vCPUs (AMD EPYC, Intel Xeon).", "r²SCAN+rVV10 single point of a clean slab, with the search for lower states, in the DFT code (80 atoms): 1,683 s on 16 vCPUs (AMD EPYC).", "r²SCAN+rVV10 states of a free atom in the DFT code (1 atoms): 40 s on 8 vCPUs (AMD EPYC).", "r²SCAN+rVV10 single points for the adatom's vibrations in the DFT code, 2 runs (81 atoms): 669 to 1,001 s each on 16 vCPUs (AMD EPYC, Intel Xeon).", "PBEsol relaxation of a bulk metal in the DFT code (1 atoms): 8 s on 8 vCPUs (AMD EPYC).", "PBEsol relaxation of a clean slab, 2 runs (80 atoms): 23 to 301 s each on 16 vCPUs (AMD EPYC).", "PBEsol single point of a clean slab, with the search for lower states, in the DFT code (80 atoms): 259 s on 16 vCPUs (AMD EPYC).", "PBEsol states of a free atom in the DFT code (1 atoms): 14 s on 8 vCPUs (AMD EPYC).", "PBEsol points that settle a minimum, and its search for lower states, in the DFT code (81 atoms): 910 s on 16 vCPUs (Intel Xeon).", "PBEsol points that settle a saddle, and its search for lower states, in the DFT code, 2 runs (81 atoms): 504 to 1,362 s each on 16 vCPUs (AMD EPYC).", "RPBE relaxation of a bulk metal in the DFT code (1 atoms): 8 s on 8 vCPUs (AMD EPYC).", "RPBE relaxation of a clean slab, 2 runs (80 atoms): 21 to 274 s each on 16 vCPUs (AMD EPYC).", "RPBE single point of a clean slab, with the search for lower states, in the DFT code (80 atoms): 300 s on 16 vCPUs (AMD EPYC).", "RPBE states of a free atom in the DFT code (1 atoms): 16 s on 8 vCPUs (AMD EPYC).", "RPBE points that settle a minimum, and its search for lower states, in the DFT code (81 atoms): 391 s on 16 vCPUs (AMD EPYC).", "RPBE points that settle a saddle, and its search for lower states, in the DFT code, 2 runs (81 atoms): 426 to 662 s each on 16 vCPUs (AMD EPYC, Intel Xeon)."]}